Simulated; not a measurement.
{"formula": "Sr3(PO4)2", "space_group": "R-3m", "property": "point defect", "of": {"defect": "interstitial Li"}, "method": {"name": "HSE06 supercell at one k-point, with the atoms held where r²SCAN left them after a search in PBEsol, and corrected for its size", "program": "VASP 6.6.1, with our DFT code for the band gap and the permittivities, and pydefect 0.10.1 for the correction", "known_error": "This sort of defect wasn't checked systematically, but donors' levels deeper than 0.1 eV were 0.3 eV from measured ones on average, and anion vacancies' 0.5 eV."}, "notes": ["Charges from +1 to −1 were calculated, in a supercell of 78 atoms whose images lie 10.6 Å apart. There, at one mean-value k-point, away from Γ, VASP relaxed seven defect structures with PBEsol, and then, with r²SCAN, the best at each charge that the defect held. A relaxation stops, often at its first step in the second functional, once it is predicted to gain under 4 meV more in the first or 8 meV in the second, and that gain is counted. One that runs out of steps may have up to 50 meV left. The size correction (after Kumagai and Oba) uses a static permittivity of 8.3 to 19.8 by axis.", "Only its likeliest places were calculated, so a lower one may have been missed. Only the nearest neighbours are listed, so longer bonds may be left out.", "The remaining notes are on the crystal's structure and ground state.", "The gap in r²SCAN is typically 20 to 30% too narrow, by our tests."], "caution": "Some of these results are doubtful; see the notes after them.", "structure": {"cell": {"a": 5.391, "c": 19.821}, "sites": [["Sr", "3a", 0, 0, 0], ["Sr", "6c", 0, 0, 0.2066], ["P", "6c", 0, 0, 0.4067], ["O", "6c", 0, 0, 0.3294], ["O", "18h", 0.156, 0.844, 0.5668]], "relaxed_in": "r²SCAN", "starting_structure": "a measured one from the Crystallography Open Database"}, "values": {"host_band_gap_eV": 7.44, "stable_charges": [1, 0], "further_charges_may_be_stable": true, "transition_levels": [{"charges": "+1/0", "above_valence_band_eV": 6.57, "below_conduction_band_eV": 0.87}]}, "ground_state": {"method": "r²SCAN", "program": "our DFT code", "energy_above_hull_meV_per_atom": 0, "magnetic_order": "none"}, "notes_on_the_results": {"notes": ["VASP then ran HSE06 on two of the defect's structures and on the perfect cell, with the atoms held. Those are the states that were stable in r²SCAN or might become so, and the hybrid hasn't tested any other charge. The valence-band top is the perfect cell's highest level, moved by r²SCAN's step from its k-point to the true top, and the gap of 7.4 eV is HSE06's by our DFT code.", "As the Fermi level rises through the gap, the defect's charge goes from +1 to 0. (+1/0) lies 6.57 eV above the valence-band top and 0.87 eV below the conduction-band bottom. No negative state was found to be stable in the gap (but no starting structure put a second electron into the first one's distortion).", "Counting from the valence-band top, the study from r²SCAN's energies, in the same gap, has (+1/0) at 5.41 eV. That study's energy at a charge of 0 isn't plain r²SCAN's, whose self-interaction tends to spread a carrier. The trapped electron's energy is taken from its orbital, as calculated in the same structure without that carrier. Not all of that study's levels are settled.", "At a charge of +1, it has 6 O at 1.95 to 2.06 Å and 2 P at 2.07 Å. At a charge of 0, with one unpaired electron and 87% of the atoms' spin on one P and two O, it has 6 O at 1.87 to 2.07 Å and 2 P at 2.14 Å.", "With self-interaction taken out, the study in r²SCAN traps an electron 2.03 eV from the conduction-band bottom, at a charge of 0. Methods can differ by half an eV or more on such a carrier, even on one structure.", "HSE06 often makes so wide a gap too narrow, by a few tenths of an eV or, in the widest, by over 2 eV, so levels may lie further from one edge or both than is given, and one just inside the true gap may be missed."]}, "run_times": {"this_property": ["Our DFT code, r²SCAN single point (13 atoms, 108 k-points): 6 s on 4 vCPUs (AMD EPYC).", "Our DFT code, HSE06 single point with band energies (13 atoms, 36 k-points, bands at 3 k-points): 30 s on 16 vCPUs (AMD EPYC).", "Our DFT code, r²SCAN single point with band energies (13 atoms, 128 k-points, bands at 4 k-points): 10 s on 4 vCPUs (AMD EPYC).", "Our DFT code, r²SCAN DFPT Γ-point phonons, permittivity and Born charges with their ground state (13 atoms, 108 k-points, further k-points of its own for the field's response): 18 s on 16 vCPUs (AMD EPYC).", "pydefect, finite-size charge corrections, 15 runs: 2 to 4 s each on 4 vCPUs (AMD EPYC), summing to 37 s.", "Its runs, timed or not, include those on the perfect crystal, and the semilocal search for the defect's structures."]}}